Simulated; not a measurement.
{"material": "amorphous SiO₂/largely crystalline HfO₂ with an oxide layer of 50% Gd and 50% Ta", "family": "dipole layers between amorphous silica and largely crystalline hafnia", "design": {"dopant": "Gd", "codopant": "Ta", "share": 50}, "added_cations_1e14_per_cm2": {"Gd": 3.63, "Ta": 3.63}, "method": "Learned potentials made this structure. NEP89 quenched the two films, and PET-MAD relaxed them, and then, with every mass set to 25 u, melted the middle of the stack at 5000 K, held it at 3200 K for 4.5 ps, cooled it to 1400 K in 9 ps and then to 100 K, and relaxed it. r²SCAN in VASP at 420 eV (PAW, Γ point, dipole correction) then relaxed it for up to 12 steps, towards 0.12 eV/Å. Atoms tagged 0 stayed where the potentials put them, and those tagged 2 moved as one body. A threshold shift is the vacuum step of a blank, which is the same stack with a layer of HfO₂, less this stack's. The learned potential is poor for open 4f shells, so it melted Y in place of Gd, and only the DFT relaxation tells the two apart. There Gd is trivalent, with its 4f electrons held in the core, so their levels are left out of the gap. Our DFT code has no PAW file of Eu, Gd or Yb with 4f in the core, so VASP calculated these cells. The undoped ones are our DFT code's.", "check_against_measurements": "This method missed its check: for six elements, differences between mean shifts were 0.32 V off, where 0.25 was allowed and predicting no change gives 0.44. That supports a large change's direction, and not its size. The other quantities are unchecked. Measured with Gd alone, in other stacks: about −0.35 V from a cap of unknown dose, though +0.11 V without the gate's silicon overlayer (Caraveo-Frescas et al., Applied Physics Letters, 2012).", "limits": "There is no silicon channel, gate metal or fixed charge, and the layer was put at the interface by hand. The potentials have no explicit long-range electrostatics. PET-MAD's energies favour large dipoles more than r²SCAN's do, so it probably exaggerates differences between layers. The slab's free faces can set its gap. The melt's height is fixed by an assumed volume for each oxide, which the added thickness mostly repeats.", "note": "This is one small glass. Its step scatters from glass to glass by 0.6 to 1.2 V, depending on the layer, so only the mean of many is a prediction. A state's shares are of its weight inside VASP's PAW spheres, and another division would give other shares.", "zero_of_the_shifts": "The blank only adds HfO₂ to HfO₂, which should shift nothing, yet its vacuum step lies 0.26 ± 0.05 V from that of the stack with no layer, for an unknown cause. So the zero of these shifts is unsure by about that much, and those from the blank were mostly more negative than the measured ones. This layer's mean shift is negative from the blank and positive from the stack with no layer, so the calculation doesn't show which way it moves a threshold.", "threshold_shift_of_all_cells_V": {"mean": -0.164, "standard_error": 0.07, "cells": 128, "mean_from_the_stack_with_no_layer": 0.1}, "r2SCAN": {"vacuum_step_hafnia_less_silica_eV": -1.998, "slab_gap_eV": 4.1, "highest_filled_state_shares": {"O": 0.93, "Si": 0.0, "Hf": 0.06, "Ta": 0.0, "Gd": 0.0}, "lowest_empty_state_shares": {"O": 0.12, "Si": 0.0, "Hf": 0.15, "Ta": 0.7, "Gd": 0.02}, "threshold_shift_V": 0.454, "largest_force_left_eV_per_angstrom": 0.183, "dopants": {"Gd": {"effective_coordination_number": 5.41, "oxygen_bond_angstrom": 2.306, "share_of_its_oxygens_on_Si": 0.5, "share_of_its_oxygens_on_Hf": 0.25}, "Ta": {"effective_coordination_number": 4.31, "oxygen_bond_angstrom": 1.918, "share_of_its_oxygens_on_Si": 0.33, "share_of_its_oxygens_on_Hf": 0.33}}, "Si_O_Si_bridges": 40, "oxygens_on_one_Si": 16, "O_O_bonds": 0}, "structure_from_the_learned_potentials": {"cell_angstrom": [10.5, 10.5, 30.0], "elements": "O Si Si Si O O O Si O O O O O O O Si O O Si Si O O Si O O Si O O Si O Si O Si O Si O O O Si O O O O O Si Si O O O Si O O O O Si O O Si O O O O O Si O Si O Si Si Si O O O O O Hf O Hf O O Hf Hf Hf Hf Hf O O O Hf O O O O Hf O Hf O O O O O O O O O O O O O Hf O Hf Hf O Hf Hf O O O O Hf Hf O O O Hf O O Hf O Hf Hf Hf O O O Hf O O O O Hf O O Ta Gd O Gd O O Gd O O O O Ta O O O O O Ta O O O Gd O Ta", "tags": "111010100110101011000100100011101000011111101111011010101000010100111010111121111111212121222221221212221222122122211111211122211122221122122121111111111111111111111111", "positions_angstrom": [[7.962, 8.842, 16.072], [6.082, 10.019, 10.313], [2.049, 6.483, 11.823], [6.634, 8.382, 7.722], [5.738, 2.766, 10.86], [3.826, 2.789, 9.037], [5.432, 9.132, 11.485], [9.465, 2.589, 8.49], [0.504, 2.255, 8.026], [10.301, 8.179, 18.399], [0.815, 6.326, 10.747], [0.215, 10.23, 7.983], [4.871, 0.532, 9.922], [9.564, 5.928, 6.302], [7.362, 0.381, 10.772], [0.152, 10.073, 6.348], [1.248, 1.966, 17.252], [3.19, 4.72, 14.811], [8.408, 1.641, 6.053], [4.251, 2.934, 7.497], [5.741, 6.997, 7.724], [6.449, 0.561, 14.864], [5.97, 5.375, 7.645], [7.142, 5.053, 6.581], [7.005, 4.747, 11.804], [5.689, 0.572, 6.315], [8.088, 7.968, 7.179], [10.138, 7.206, 8.613], [9.723, 9.37, 12.207], [1.273, 6.914, 13.198], [6.946, 5.639, 10.442], [8.391, 1.663, 7.688], [4.388, 2.029, 10.357], [6.766, 9.087, 9.164], [2.854, 0.858, 6.361], [1.548, 0.157, 5.689], [4.211, 0.313, 5.645], [1.312, 0.885, 10.194], [9.933, 7.039, 10.187], [0.152, 8.293, 15.331], [5.481, 3.158, 13.459], [10.307, 1.692, 14.819], [9.671, 0.509, 11.898], [4.683, 4.481, 7.198], [1.276, 8.273, 14.103], [4.934, 7.62, 11.815], [5.77, 6.711, 10.734], [9.159, 2.317, 10.071], [3.076, 2.492, 6.436], [6.503, 3.263, 12.183], [3.394, 2.147, 11.66], [6.43, 4.784, 9.081], [8.464, 6.296, 10.367], [9.149, 4.119, 8.093], [0.644, 8.368, 16.888], [2.651, 0.53, 7.971], [3.297, 7.517, 11.512], [9.586, 7.378, 7.079], [9.504, 0.503, 5.654], [8.792, 3.213, 5.654], [6.974, 1.133, 5.464], [9.932, 8.524, 10.85], [6.045, 9.573, 6.809], [1.388, 0.577, 18.102], [5.433, 1.809, 7.352], [8.686, 4.574, 6.599], [0.702, 9.445, 13.027], [8.474, 1.42, 11.238], [9.424, 5.116, 16.001], [1.196, 0.878, 8.605], [7.838, 2.361, 12.39], [10.424, 8.464, 6.182], [8.407, 10.351, 20.439], [1.342, 9.81, 17.073], [2.463, 5.11, 19.071], [8.403, 6.474, 19.21], [10.14, 1.237, 22.72], [3.211, 3.735, 20.369], [4.815, 5.099, 20.478], [8.359, 2.541, 20.866], [4.9, 6.618, 19.136], [9.989, 3.834, 20.373], [10.265, 9.384, 20.425], [6.572, 3.876, 20.404], [6.64, 5.016, 24.109], [1.349, 3.006, 20.784], [4.891, 8.968, 24.473], [8.381, 3.768, 16.036], [4.891, 7.6, 23.003], [1.408, 3.097, 13.134], [3.135, 3.765, 22.523], [6.64, 6.483, 22.714], [10.143, 3.765, 22.526], [10.139, 5.014, 24.112], [3.138, 1.236, 22.718], [6.666, 9.172, 20.35], [4.887, 3.718, 24.474], [1.392, 8.964, 24.475], [6.664, 5.239, 18.761], [10.139, 6.484, 22.719], [4.866, 2.525, 20.845], [1.392, 3.718, 24.486], [1.389, 0.907, 24.536], [8.39, 0.911, 24.534], [3.239, 7.877, 19.054], [8.386, 6.162, 24.533], [6.647, 3.763, 22.526], [4.891, 0.909, 24.528], [6.614, 2.489, 18.891], [4.89, 2.35, 23.002], [6.647, 9.013, 22.52], [8.392, 1.334, 19.013], [1.389, 7.599, 23.0], [1.388, 6.161, 24.533], [8.39, 7.601, 23.001], [1.43, 6.784, 19.064], [9.289, 5.922, 14.659], [8.518, 7.859, 20.759], [3.679, 2.93, 18.556], [1.273, 7.783, 20.815], [10.14, 10.261, 24.106], [3.132, 9.372, 20.457], [10.48, 0.434, 18.978], [6.706, 10.403, 18.48], [3.141, 6.485, 22.718], [6.642, 10.264, 24.105], [10.142, 9.014, 22.519], [10.325, 5.64, 19.503], [4.863, 1.315, 18.851], [0.314, 4.313, 16.359], [1.389, 2.352, 23.009], [8.392, 2.354, 23.007], [3.139, 10.261, 24.105], [8.395, 3.719, 24.484], [4.972, 7.891, 20.908], [1.431, 10.27, 20.952], [3.139, 5.013, 24.11], [6.643, 1.235, 22.715], [5.294, 3.421, 16.198], [4.891, 6.161, 24.536], [8.393, 8.968, 24.476], [6.598, 4.801, 16.773], [3.139, 9.013, 22.518], [4.475, 5.786, 17.309], [9.927, 2.367, 16.382], [2.715, 4.178, 16.951], [2.836, 0.398, 18.88], [1.43, 1.097, 12.284], [4.93, 10.373, 20.326], [8.498, 8.831, 13.005], [4.259, 7.072, 15.29], [8.668, 5.931, 17.228], [1.584, 7.037, 17.054], [9.557, 2.978, 18.633], [2.878, 5.084, 12.02], [3.104, 3.645, 13.243], [6.648, 7.715, 18.939], [8.233, 5.065, 20.644], [6.356, 6.122, 15.46], [5.272, 8.751, 16.34], [5.344, 7.296, 13.338], [5.128, 1.888, 15.139], [8.571, 1.128, 16.983], [3.423, 1.849, 14.431], [4.907, 0.956, 16.842], [7.784, 7.42, 14.404], [2.738, 8.514, 14.639], [6.609, 9.96, 16.51]]}, "structure_after_r2SCAN": {"cell_angstrom": [10.5, 10.5, 30.0], "elements": "O Si Si Si O O O Si O O O O O O O Si O O Si Si O O Si O O Si O O Si O Si O Si O Si O O O Si O O O O O Si Si O O O Si O O O O Si O O Si O O O O O Si O Si O Si Si Si O O O O O Hf O Hf O O Hf Hf Hf Hf Hf O O O Hf O O O O Hf O Hf O O O O O O O O O O O O O Hf O Hf Hf O Hf Hf O O O O Hf Hf O O O Hf O O Hf O Hf Hf Hf O O O Hf O O O O Hf O O Ta Gd O Gd O O Gd O O O O Ta O O O O O Ta O O O Gd O Ta", "tags": "111010100110101011000100100011101000011111101111011010101000010100111010111121111111212121222221221212221222122122211111211122211122221122122121111111111111111111111111", "positions_angstrom": [[7.956, 8.397, 15.771], [6.069, 9.988, 10.307], [2.116, 6.329, 11.638], [6.634, 8.382, 7.722], [5.795, 2.7, 10.781], [3.826, 2.789, 9.037], [5.367, 9.11, 11.462], [9.465, 2.589, 8.49], [0.504, 2.255, 8.026], [10.308, 7.677, 18.148], [0.866, 6.174, 10.603], [0.215, 10.23, 7.983], [4.874, 0.481, 9.843], [9.564, 5.928, 6.302], [7.321, 0.354, 10.812], [0.152, 10.073, 6.348], [1.249, 1.48, 16.973], [3.27, 4.54, 14.61], [8.408, 1.641, 6.053], [4.251, 2.934, 7.497], [5.741, 6.997, 7.724], [6.402, 0.186, 14.559], [5.97, 5.375, 7.645], [7.142, 5.053, 6.581], [6.938, 4.714, 11.821], [5.689, 0.572, 6.315], [8.088, 7.968, 7.179], [10.138, 7.206, 8.613], [9.67, 9.234, 12.168], [1.358, 6.701, 13.028], [6.974, 5.586, 10.43], [8.391, 1.663, 7.688], [4.43, 1.971, 10.29], [6.766, 9.087, 9.164], [2.854, 0.858, 6.361], [1.548, 0.157, 5.689], [4.211, 0.313, 5.645], [1.302, 0.856, 10.2], [9.968, 6.917, 10.156], [0.128, 7.88, 15.125], [5.491, 2.92, 13.356], [10.439, 1.293, 14.489], [9.652, 0.365, 11.843], [4.683, 4.481, 7.198], [1.284, 8.044, 13.945], [4.936, 7.566, 11.711], [5.868, 6.735, 10.66], [9.161, 2.266, 10.06], [3.076, 2.492, 6.436], [6.54, 3.17, 12.127], [3.446, 2.029, 11.596], [6.43, 4.784, 9.081], [8.524, 6.146, 10.389], [9.149, 4.119, 8.093], [0.649, 7.894, 16.659], [2.651, 0.53, 7.971], [3.324, 7.404, 11.345], [9.586, 7.378, 7.079], [9.504, 0.503, 5.654], [8.792, 3.213, 5.654], [6.974, 1.133, 5.464], [9.954, 8.376, 10.841], [6.045, 9.573, 6.809], [1.405, 0.111, 17.852], [5.433, 1.809, 7.352], [8.686, 4.574, 6.599], [0.646, 9.247, 12.978], [8.497, 1.344, 11.215], [9.417, 4.661, 15.674], [1.196, 0.878, 8.605], [7.911, 2.336, 12.357], [10.424, 8.464, 6.182], [8.42, 9.833, 20.12], [1.37, 9.314, 16.875], [2.51, 4.622, 18.806], [8.441, 5.953, 18.91], [10.169, 0.704, 22.372], [3.244, 3.218, 20.049], [4.862, 4.56, 20.166], [8.406, 2.012, 20.528], [4.953, 6.116, 18.878], [10.022, 3.313, 20.033], [10.267, 8.869, 20.11], [6.609, 3.368, 20.076], [6.669, 4.483, 23.76], [1.377, 2.493, 20.449], [4.92, 8.435, 24.125], [8.37, 3.318, 15.727], [4.92, 7.067, 22.654], [1.392, 3.058, 12.992], [3.164, 3.232, 22.174], [6.668, 5.951, 22.366], [10.172, 3.232, 22.177], [10.168, 4.481, 23.763], [3.166, 0.703, 22.369], [6.699, 8.67, 20.023], [4.916, 3.186, 24.125], [1.421, 8.432, 24.126], [6.708, 4.751, 18.474], [10.168, 5.951, 22.37], [4.899, 1.997, 20.521], [1.42, 3.185, 24.137], [1.418, 0.374, 24.187], [8.418, 0.378, 24.186], [3.267, 7.356, 18.766], [8.415, 5.63, 24.184], [6.676, 3.23, 22.177], [4.92, 0.376, 24.179], [6.645, 1.994, 18.582], [4.919, 1.817, 22.653], [6.676, 8.48, 22.171], [8.413, 0.829, 18.7], [1.418, 7.066, 22.652], [1.417, 5.628, 24.184], [8.419, 7.068, 22.652], [1.463, 6.268, 18.771], [9.281, 5.475, 14.336], [8.549, 7.336, 20.448], [3.707, 2.424, 18.271], [1.297, 7.251, 20.506], [10.168, 9.728, 23.757], [3.16, 8.862, 20.13], [10.474, -0.048, 18.699], [6.752, 9.941, 18.184], [3.17, 5.952, 22.37], [6.671, 9.732, 23.756], [10.171, 8.481, 22.17], [10.364, 5.11, 19.174], [4.895, 0.819, 18.568], [0.302, 3.846, 16.043], [1.418, 1.819, 22.661], [8.42, 1.821, 22.659], [3.168, 9.728, 23.756], [8.424, 3.186, 24.136], [5.006, 7.374, 20.589], [1.449, 9.724, 20.607], [3.167, 4.48, 23.761], [6.672, 0.702, 22.366], [5.25, 3.009, 16.0], [4.92, 5.628, 24.187], [8.422, 8.435, 24.127], [6.584, 4.381, 16.477], [3.168, 8.48, 22.169], [4.53, 5.332, 17.071], [9.951, 1.918, 16.076], [2.789, 3.709, 16.653], [2.865, -0.064, 18.614], [1.4, 0.947, 12.356], [4.966, 9.838, 20.0], [8.412, 8.684, 12.902], [4.193, 6.755, 15.12], [8.69, 5.478, 16.922], [1.608, 6.564, 16.777], [9.574, 2.475, 18.297], [2.974, 4.943, 11.791], [3.124, 3.506, 13.02], [6.691, 7.21, 18.647], [8.282, 4.528, 20.325], [6.329, 5.705, 15.19], [5.298, 8.368, 16.168], [5.321, 7.135, 13.209], [5.076, 1.513, 14.878], [8.58, 0.668, 16.645], [3.321, 1.622, 14.252], [4.915, 0.544, 16.567], [7.742, 6.986, 14.054], [2.73, 8.34, 14.494], [6.653, 9.577, 16.199]]}, "run_times": ["melt and quench of 2 cells with the learned potential PET-MAD, 64 runs (168 atoms): 2,312 to 5,656 s each on 4 vCPUs (AMD EPYC, Intel Xeon).", "r²SCAN relaxation in VASP, 128 runs (168 atoms): 1,260 to 5,704 s each on 16 vCPUs (AMD EPYC, Intel Xeon).", "HSE06 single point in VASP, 4 runs (168 atoms): 2,047 to 4,325 s each on 16 vCPUs (AMD EPYC)."]}